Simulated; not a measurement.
{"formula": "Ag3OsBr6Cl2", "space_group": "C2/m", "property": "electric field gradients and quadrupole couplings", "method": {"name": "r²SCAN+rVV10", "program": "dft", "known_error": "These runs use the DFT code's usual PAW data, as the ground state did."}, "notes": ["The gradients are for atoms at rest. Vzz is the tensor's principal value of largest size. A coupling is the size of eQVzz/h, for the isotope's tabulated quadrupole moment Q (Stone, IAEA, INDC(NDS)-0833, 2021). A site's number counts its element's sites in the structure's order.", "Spin–orbit coupling is left out, which can move the gradients at and beside Os. In our tests it moved some heavy elements' by next to nothing, and Bi's in Bi₂Se₃ by over half.", "We haven't compared a gradient at Os with measurement, so the known error doesn't cover it.", "The gradient at Os depends on how its open d shell is filled, which spin–orbit coupling, left out here, can change. In our tests on four salts of Fe with nearly degenerate d orbitals, the splittings were mostly 1.6 to 3 times too large.", "The remaining notes are on the crystal's structure and ground state.", "Without a U, r²SCAN+rVV10 can turn an insulating oxide or halide with moments into a metal.", "The magnetic orders were compared without spin–orbit coupling, which is strong on Os, and can change which is lowest.", "r²SCAN+rVV10 can give a metal moments that are too large, or that the real one lacks, and can choose the wrong order."], "caution": "Some of these results are doubtful; see the notes after them.", "structure": {"cell": {"a": 14.309, "b": 7.347, "c": 6.186, "beta": 103.92}, "sites": [["Ag", "2a", 0, 0, 0], ["Ag", "4f", 0.25, 0.25, 0.5], ["Os", "2d", 0, 0.5, 0.5], ["Br", "4i", 0.3879, 0, 0.7482], ["Br", "8j", 0.0958, 0.2599, 0.734], ["Cl", "4i", 0.1662, 0, 0.2444]], "relaxed_in": "r²SCAN+rVV10", "starting_structure": "a calculated one from the Alexandria database"}, "values": {"sites": {"Ag1": {"Vzz_1e21_V_per_m2": -9.26, "asymmetry": 0.33}, "Ag2": {"Vzz_1e21_V_per_m2": -3.36, "asymmetry": 0.95}, "Os": {"Vzz_1e21_V_per_m2": -8.83, "asymmetry": 0.63, "Vzz_axis": "at 15° to its shortest bond (to Br)", "isotope": "189Os", "quadrupole_coupling_size_MHz": 184, "highest_NQR_line_MHz": 97.7}, "Br1": {"Vzz_1e21_V_per_m2": 31.4, "asymmetry": 0.17, "isotope": "79Br", "quadrupole_coupling_size_MHz": 234, "highest_NQR_line_MHz": 118}, "Br2": {"Vzz_1e21_V_per_m2": 35.0, "asymmetry": 0.53, "isotope": "79Br", "quadrupole_coupling_size_MHz": 261, "highest_NQR_line_MHz": 137}, "Cl": {"Vzz_1e21_V_per_m2": -12.1, "asymmetry": 0.73, "isotope": "35Cl", "quadrupole_coupling_size_MHz": 23.8, "highest_NQR_line_MHz": 12.9}}}, "ground_state": {"method": "r²SCAN+rVV10", "program": "dft", "energy_above_hull_meV_per_atom": 32, "magnetic_order": "antiferromagnetic"}, "notes_on_the_results": {"notes": ["By Löwdin's projections in the DFT code, Os's d orbitals hold 6.48 electrons, and dxy + dx²−y² − (dxz + dyz)/2 − dz² is −0.17, with z along the axis of Vzz. These counts move charge from anions to cations, so they compare only between sites with like neighbours, and to about 0.03 electron. A positive imbalance makes Vzz more positive, but uneven p orbitals, which aren't counted, often outweigh it.", "At Ag1, Ag2, Br1, Br2 and Cl, a coarser mesh of k-points may change the gradient by up to a quarter, or by 0.04 × 10²¹ V/m² where it is small.", "The gradients are those of the magnetic state, whose order, uneven filling of the orbitals or slight distortion can give a site a gradient or an asymmetry that the structure's symmetry forbids. Where it makes a site's atoms differ, the largest is given. Vzz runs from −3.36 to +3.33 at Ag2. An NQR line leaves out the hyperfine field of that order, which would split it.", "Where the asymmetry is near 1, Vzz's sign and axis say little.", "The remaining notes are on the crystal's structure and ground state.", "Spin–orbit coupling takes the ground state's density of states at the Fermi level from 0.13 to 0.29 per eV per atom."]}, "run_times": {"this_property": ["r²SCAN+rVV10 single point with electric field gradients (24 atoms, 336 k-points, spin-polarised): 5.3 min on 16 vCPUs (Intel Xeon).", "r²SCAN+rVV10 single point with electric field gradients on a coarser k-mesh as a check (24 atoms, 150 k-points, spin-polarised): 2.3 min on 16 vCPUs (Intel Xeon).", "r²SCAN+rVV10 single point (24 atoms, 168 k-points, spin-polarised): 4.5 min on 16 vCPUs (Intel Xeon).", "Together these used 3.2 vCPU-hours."]}}